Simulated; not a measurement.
{"formula": "Ag2AsS3", "space_group": "Imm2", "property": "optical response and colour of a metal", "method": {"name": "r²SCAN", "program": "dft", "known_error": "In our tests on 21 metals, its reflectance near 633 nm missed the measured one by 4 percentage points in the median, but by 19 to 28 in copper, TiN and AuAl₂, and in an earlier test by 38 in VN."}, "notes": ["The spectrum is that of independent particles, without local fields or spin–orbit coupling. The free electrons' damping isn't calculated, but taken as 0.1 eV. The transitions between bands are smeared by 0.1 eV, and their lifetimes, which would smooth peaks and dips, are left out.", "A reflectance is a flat surface's at normal incidence, and the colour is that of its mirror reflection in daylight. They and ε are means over polarisations. The film is free-standing and has that mean ε, and the sunlight is AM1.5G. The sphere is far smaller than the wavelength, and a value for a range is a mean over photon energy.", "The lowest plasmon is taken as the first energy at which ε₁ rises through zero with an ε₂ under 2, or under 5 if that zero is sharp. The strongest peak of energy loss can lie far higher. Over 8 eV ε₁ often grazes zero, so the plasmon can be many eV wide, and another zero could have counted. Its energy hasn't been tested against measurement."], "caution": "Some of these results are doubtful; see the notes after them.", "structure": {"cell": {"a": 4.353, "b": 11.466, "c": 5.441}, "sites": [["Ag", "4d", 0, 0.3434, 0], ["As", "2a", 0, 0, 0.0198], ["S", "2b", 0, 0.5, 0.3392], ["S", "4d", 0, 0.1551, 0.2607]], "relaxed_in": "r²SCAN", "starting_structure": "a calculated one from the Alexandria database"}, "values": {"unscreened_plasma_energy_of_free_electrons_eV": 2.59, "least_unscreened_plasma_energy_over_polarisations_eV": 0.34, "polarisation_of_plasmon_and_onset": "along a", "lowest_plasmon_eV": 16.25, "interband_onset_eV": null, "reflectance_percent": {"450 nm": 26, "550 nm": 24, "633 nm": 26, "650 nm": 26}, "permittivity_at_633_nm": {"ε1": 5.3, "ε2": 2.5}, "interband_ε2": {"0.5 eV": 5.7, "0.75 eV": 6.1, "1 eV": 3.3, "1.25 eV": 2.2, "1.5 eV": 1.9, "2 eV": 2.3, "3 eV": 4.5, "5 eV": 6.1}, "colour_CIELAB": {"L*": 57, "a*": 2, "b*": -3, "C*": 3}, "sunlight_absorbed_by_an_opaque_piece_percent": 70, "daylight_through_a_10_nm_film_percent": 74, "width_of_hyperbolic_range_eV": 1.03, "absorption_of_a_small_sphere_in_water_um2_per_um3": {"400 to 700 nm": 9.9, "700 to 1350 nm": 6.9}, "mean_interband_ε2_from_800_to_2500_nm": 3.9}, "ground_state": {"method": "r²SCAN", "program": "dft", "energy_above_hull_meV_per_atom": 38, "magnetic_order": "none"}, "notes_on_the_results": {"notes": ["The free electrons' plasma energy is 2.59 eV (4.4 along a, 0.3 along b and 0.6 along c). The plasmon is given for light polarised along a, where the crystal conducts best. That polarisation's ε₁ first rises through zero at 1.66 eV, but with an ε₂ of 5.2 that is too damped to count as a plasmon. The lowest zero that is sharp, or has little loss, is the plasmon at 16.25 eV.", "Up to 8 eV, the mean ε₂ of the transitions between bands has 5 peaks, of which the lowest in energy and the most prominent are 7.6 at 0.6 eV, 5.0 at 3.2 eV, 7.9 at 4.6 eV and 7.1 at 6.9 eV. For light polarised along a, the ε₂ of the transitions between bands is already over 1 at 0.3 eV, the lowest energy that is looked at, so no onset is given. A clear window, in which it stays under 1 just above the plasmon, is looked for only where the plasmon lies under 5 eV.", "At 633 nm, by axis, ε is 0.19 + 5.7i along a, 8.7 + 0.90i along b and 7.2 + 0.99i along c. Depending on the polarisation, it reflects 32% along a, 24% along b and 21% along c, a contrast of 11 points.", "Between 0.5 and 5 eV, a small sphere of it in water absorbs with its most prominent peak at 3.24 eV, where its cross-section for each volume is 15 μm² per μm³ and ε is 3.4 + 3.7i for the polarisation that absorbs most. By 5 eV that cross-section has risen further, to 45. The sphere's plasmon needs ε₁ near −3.5 and a small ε₂.", "From 0.3 eV, the lowest energy that is looked at, to 1.33 eV the crystal is hyperbolic: ε₁ is negative for one polarisation and positive for another, and in both larger in size than ε₂. The loss matters least at 0.36 eV, where ε is −121 + 47i along a, 7.1 + 1.7i along b and 6.3 + 2.5i along c. Its upper end is set by the negative ε₁, and just beyond it ε is −5.4 + 5.4i along a.", "r²SCAN puts the filled d bands of Ag too high, so any transitions from them begin too low, in a true metal by some tenths of an eV. Its free electrons move almost only along one direction. Such a metal often opens a gap by a Peierls distortion, which needs a larger cell or less symmetry than the relaxation allows."]}, "run_times": {"this_property": ["r²SCAN single point with independent-particle optics (6 atoms, 480 k-points, 240-point k-mesh for the optics, 75 bands, k·p interpolation between the k-points): 68 s on 4 vCPUs (AMD EPYC)."]}}